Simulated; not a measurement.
{"formula": "Na2ZnGe2Se6", "space_group": "I4/mcm", "property": "an insulator's gap by self-consistent GW, with excitons in the screening", "method": {"name": "QSGW with the vertex, starting from the crystal as relaxed in r²SCAN+rVV10", "program": "VASP 6.6.1; our DFT code", "as_run": ["QSGW with the vertex, by VASP on top of our DFT code's G₀W₀, on the structure that r²SCAN+rVV10 relaxed in our DFT code, without spin–orbit coupling or phonons. Starting from HSE06, the levels and orbitals are iterated in both G and the screening, first plainly and then with the attraction between electrons and holes in the screening."], "in_general": "Quasiparticle self-consistent GW, with a vertex that adds the attraction between electrons and holes to its screening, and so removes most of plain QSGW's excess. A like method missed measured gaps by 0.3 eV on average over 101 crystals (Großmann and colleagues, 2025). Spin–orbit coupling and phonons, which both narrow gaps, are left out. Our DFT code calculates the first step and VASP the further cycles. Our own scripts extrapolate the first step in plane waves and k-points, add the cycles' change, corrected for their coarse mesh, and interpolate onto denser bands.", "caveats": ["The vertex's step is from 4 k-points, with 90 filled bands and 27 empty ones. The numerical error is about ±0.32 eV, its largest part from the vertex's bands and cycles."]}, "notes": ["QSGW with the vertex, by VASP on top of our DFT code's G₀W₀, on the structure that r²SCAN+rVV10 relaxed in our DFT code, without spin–orbit coupling or phonons. Starting from HSE06, the levels and orbitals are iterated in both G and the screening, first plainly and then with the attraction between electrons and holes in the screening.", "The attraction between electrons and holes makes the electrons screen more strongly, and that is what narrows the gap."], "values": {"band_gap_by_QSGW_with_the_vertex_in_eV": null, "least_direct_gap_by_QSGW_with_the_vertex_in_eV": null}, "structure": {"cell": {"a": 7.745, "c": 18.72}, "sites": [["Na", "8f", 0, 0, 0.1163], ["Zn", "4b", 0, 0.5, 0.25], ["Ge", "8g", 0, 0.5, 0.0857], ["Se", "8h", 0.164, 0.664, 0], ["Se", "16l", 0.1691, 0.6691, 0.3379]], "relaxed_in": "r²SCAN+rVV10", "starting_structure": "a measured one from the Crystallography Open Database"}, "notes_on_the_results": {"notes": ["Band gap by QSGW with the vertex: not settled. It is roughly 3.1 eV, but the error is too large to count it.", "Between the two edge states HSE06 gives a gap of 2.26 eV, one step of GW from it gives 2.99, QSGW gives 3.33 and QSGW with the vertex gives 3.13."]}, "run_times": {"this_calculation": ["Our DFT code, G₀W₀@HSE06 quasiparticle energies with their ground state, 2 runs (22 atoms, 1,429 bands, 100 eV screening cutoff): 56 s (4 k-points) and 77 s (9 k-points) on 16 vCPUs.", "Our DFT code, G₀W₀@r²SCAN quasiparticle energies with their ground state, 2 runs (22 atoms, 1 k-point): 22 s (1,429 bands, 100 eV screening cutoff) and 63 s (1,534 bands, 105 eV screening cutoff) on 4 vCPUs (AMD EPYC).", "Our DFT code, G₀W₀@r²SCAN quasiparticle energies with their ground state (22 atoms, 1 k-point, 2,864 bands, 165 eV screening cutoff): 41 s on 16 vCPUs (AMD EPYC).", "Our DFT code, G₀W₀@r²SCAN quasiparticle energies with their ground state (22 atoms, 1 k-point, 5,507 bands, 260 eV screening cutoff): 3.1 min on 60 vCPUs (AMD EPYC).", "Our DFT code, r²SCAN+rVV10 single point with band energies (22 atoms, 3×3×3 k-mesh, bands at 2 k-points): 17 s on 4 vCPUs (AMD EPYC)."]}}